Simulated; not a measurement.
{"formula": "Ni5CuGa6", "space_group": "Cmmm", "property": "Bader charges", "method": {"name": "r²SCAN, with Bader's analysis of the density", "program": "our DFT code", "known_error": "In our tests on over 100 crystals, our DFT code's and VASP's mean charges of an element differed by 0.01 e in the median, and by about 0.3 e at most, in perchlorates, where our DFT code's match a calculation with all the electrons."}, "notes": ["A Bader charge is not an oxidation state: in a salt it's usually smaller, and in an alloy it also counts how the atoms share the space.", "Our own script averages the atoms' charges, and gives any maximum of the density on a bond between two like atoms of a non-metal or metalloid to those atoms.", "Electrons between the atoms, as in an electride, count as an atom's unless the density has a maximum there."], "structure": {"cell": {"a": 4.099, "b": 12.319, "c": 5.748}, "sites": [["Ni", "2a", 0, 0, 0], ["Ni", "4i", 0, 0.3367, 0], ["Ni", "4j", 0, 0.3349, 0.5], ["Cu", "2d", 0, 0, 0.5], ["Ga", "4l", 0, 0.5, 0.2463], ["Ga", "8n", 0, 0.1698, 0.2468]], "relaxed_in": "r²SCAN", "starting_structure": "a calculated one from the Alexandria database"}, "values": {"mean_charges_e": {"Ni": -0.35, "Cu": -0.16, "Ga": 0.32}, "mean_basin_volumes_Å3": {"Ni": 12.1, "Cu": 11.9, "Ga": 12.1}}, "ground_state": {"method": "r²SCAN", "program": "our DFT code", "energy_above_hull_meV_per_atom": 73, "magnetic_order": "none"}, "run_times": {"this_property": ["Our DFT code, r²SCAN single point with Bader charges (12 atoms, 576 k-points): 1.8 min on 4 vCPUs (Intel Xeon)."]}}